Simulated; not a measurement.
{"formula": "Rb2XeF8", "space_group": "Imm2", "property": "band gap", "method": {"name": "HSE06, without phonons or spin–orbit coupling, but for the values that name the coupling", "program": "dft"}, "notes": ["The change that spin–orbit coupling makes to the gap is from HSE06 made self-consistent with it.", "Coordinates of k are in the reciprocal axes of the conventional cell."], "values": {"band_gap_eV": 4.41, "gap_type": "indirect", "valence_top_at": "zone-boundary point k = (0.5, 0, 0.5)", "conduction_bottom_at": "zone-boundary point k = (0, 1, 0)", "least_direct_gap_eV": 4.53, "least_direct_gap_at": "zone-boundary point k = (0, 1, 0)", "band_gap_with_spin_orbit_eV": 4.11, "least_direct_gap_with_spin_orbit_eV": 4.24}, "structure": {"cell": {"a": 6.086, "b": 12.268, "c": 5.153}, "sites": [["Rb", "4d", 0, 0.3201, 0], ["Xe", "2a", 0, 0, 0.1249], ["F", "4c", 0.2725, 0, 0.3462], ["F", "4d", 0, 0.1434, 0.3381], ["F", "8e", 0.2036, 0.1013, 0.9203]], "relaxed_in": "r²SCAN", "starting_structure": "a guess, made by putting other elements into another crystal's structure, and relaxing or resizing it with learned potentials"}, "ground_state": {"method": "r²SCAN", "program": "dft", "energy_above_hull_meV_per_atom": 0, "band_gap_eV": 3.57, "band_gap_with_spin_orbit_eV": 3.32, "magnetic_order": "none"}, "notes_on_the_results": {"on_the_method": {"known_error": "In our tests on ten ionic halides to which it gave 4 to 6 eV, HSE06 was 1.1 to 2.6 eV narrower than the measured band gap."}}, "run_times": {"this_property": ["HSE06 single point with band energies, 2 runs (11 atoms, 32 k-points): 10 s (bands at 2 k-points) and 11 s (bands at 5 k-points) on 16 vCPUs (AMD EPYC).", "HSE06+SOC single point with band energies (11 atoms, 32 k-points, bands at 2 k-points): 43 s on 16 vCPUs (AMD EPYC).", "Together these used 17 vCPU-minutes."]}}